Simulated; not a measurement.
{"formula": "SnS2", "space_group": "P-3m1", "property": "point defect", "of": {"defect": "interstitial S"}, "method": {"name": "r²SCAN+rVV10 supercell at one k-point, searched from several starting structures in PBEsol, corrected for its size, and set against HSE06's band edges, with the energies of the states that are stable or nearly so from a larger supercell of 108 atoms", "program": "VASP 6.6.1, with our DFT code for the band edges and the permittivity, and pydefect 0.10.1 for the correction", "known_error": "This sort of defect wasn't checked systematically, but donors' levels deeper than 0.1 eV were 0.4 eV from measured ones on average, and anion vacancies' 0.6 eV; formation energies were 0.5 eV off for Schottky and Frenkel pairs, nearly all in halides, and a like calculation of neutral oxygen vacancies was 0.8 eV off; those tests had no larger supercell."}, "notes": ["Charges from +4 to −2 were calculated, in a supercell of 54 atoms whose images lie 11.0 Å apart. There, at one mean-value k-point, away from Γ, VASP relaxed 28 defect structures with PBEsol, and then, with r²SCAN+rVV10, the best at each charge that the defect held. A relaxation stops, often at its first step in the second functional, once it is predicted to gain under 4 meV more in the first or 8 meV in the second, and that gain is counted. One that runs out of steps may have up to 50 meV left. The size correction (after Kumagai and Oba) uses a static permittivity of 5.6 to 17.0 by axis.", "The remaining notes are on the crystal's structure and ground state.", "The gap in r²SCAN+rVV10 is typically 20 to 30% too narrow, by our tests."], "caution": "Some of these results are doubtful; see the notes after them.", "structure": {"cell": {"a": 3.661, "c": 5.965}, "sites": [["Sn", "1a", 0, 0, 0], ["S", "2d", "1/3", "2/3", 0.2455]], "relaxed_in": "r²SCAN+rVV10", "starting_structure": "a calculated one from the Materials Project"}, "values": {"host_band_gap_eV": 2.32, "stable_charges": [4, 3, 2, 1, 0], "transition_levels": [{"charges": "+4/+3", "above_valence_band_eV": 0.32, "below_conduction_band_eV": 2.0}, {"charges": "+3/+2", "above_valence_band_eV": 0.46, "below_conduction_band_eV": 1.86}, {"charges": "+2/+1", "above_valence_band_eV": 0.93, "below_conduction_band_eV": 1.39}, {"charges": "+1/0", "above_valence_band_eV": 0.95, "below_conduction_band_eV": 1.37}], "formation_energy_with_fermi_level_at_valence_band_top_eV": {"+4": -1.27, "+3": -0.96, "+2": -0.5, "+1": 0.43, "0": 1.38}, "formation_energy_with_fermi_level_in_mid_gap_eV": 1.38, "growth_for_these_energies": {"favours_the_defect": "most", "chemical_potentials_from_elements_at_0_K_eV": {"S": 0.0}, "in_equilibrium_with": ["elemental S"]}, "opposite_growth": {"chemical_potentials_from_elements_at_0_K_eV": {"S": -0.52}, "in_equilibrium_with": ["solid Sn₂S₃ from the Materials Project"], "adds_to_formation_energy_eV": 0.52}, "unpaired_electrons": {"+4": 0, "+3": 1, "+2": 0, "+1": 1, "0": 0}, "capture_of_a_carrier": {"charge_before": 1, "captures": "electron", "zero_phonon_line_eV": 1.37, "relaxation_energy_eV": 0.3, "mean_phonon_energy_meV": 31, "huang_rhys_factor": 9.5, "classical_barrier_to_nonradiative_capture_eV": 0.97, "emission_peak_if_radiative_eV": 1.07, "emission_width_at_300_K_eV": 0.31}}, "ground_state": {"method": "r²SCAN+rVV10", "program": "our DFT code", "energy_above_hull_meV_per_atom": 0, "magnetic_order": "none"}, "notes_on_the_results": {"notes": ["Aligned by the mean electrostatic potential, HSE06's valence-band top lies 0.39 eV below r²SCAN+rVV10's, and its conduction-band bottom 0.19 eV above r²SCAN+rVV10's, whose gap is 1.74 eV with the supercell's settings. These values leave out spin–orbit coupling, which hardly changes the ground state's gap. Unless it is said below, a deep level stays put while those edges move, so its depth changes by that edge's shift.", "With r²SCAN+rVV10, VASP also relaxed the states that are stable or nearly so in a larger supercell, of 108 atoms whose images lie 14.0 Å apart, and corrected them likewise. That changed their energies by +1.30 eV at +4, +0.80 eV at +3, +0.44 eV at +2, +0.03 eV at +1 and +0.08 eV at 0. The results include those changes, while the structures, the relaxation that follows a capture and any other state's energy are the first cell's. Counting from the valence-band top, the first cell alone gave (+4/+3) at 0.81 eV; (+3/+2) at 0.82 eV; (+2/0) at 1.12 eV. A still larger cell might move (+4/+3) and (+3/+2) by up to as much again, either way.", "At a charge of 0, it has 1 S at 2.00 Å. At a charge of +1, with one unpaired electron and 43% of the atoms' spin on one S, it has 1 S at 1.96 Å. At a charge of +2, it has 2 S at 2.02 to 2.07 Å. At a charge of +3, with one unpaired electron and 37% of the atoms' spin on one S, it has 2 S at 2.02 Å. At a charge of +4, it has 3 S at 2.03 to 2.15 Å.", "At a charge of +1 the defect can capture an electron from the conduction-band bottom, which frees 1.37 eV. The atoms then move, by 3.3 amu^½ Å in mass-weighted distance, and give 0.30 eV to phonons, so the emission peaks at 1.07 eV. Of that relaxation, 0.13 eV is the correction for the cell's size, mostly for the ions' polarisation beyond it. The motion and its forces are only those within the cell. By the forces that set off that motion, the phonons' mean energy is 31 meV, and so the Huang–Rhys factor is 9.5. That makes the band 0.23 eV wide at half its height in the cold, and 0.31 eV at 300 K. The two states' parabolas cross 0.97 eV up, which is the classical barrier to capture without light. Any error in HSE06's gap passes into these energies. Stiff modes rule the phonons' mean energy, so the Huang–Rhys factor is a lower bound. In our tests in GaN, this method's emission peaks were 0.15 to 0.9 eV too low.", "With the Fermi level at the valence-band top, the formation energy is 7.04 eV at a charge of −2. By these runs that charge is never stable, and in a larger cell the defect may not keep it.", "With the Fermi level less than 0.32 eV above the valence-band top its energy is below zero, so it would form until it had pushed the Fermi level back.", "The level (+4/+3) lies inside r²SCAN's own valence band, and would leave the gap if it moved with that edge to HSE06's. The charges +3 and +1 are stable by 0.07 eV at most, which is within this method's error, so they may not all be stable. Each charge's spin was chosen in PBEsol, at a k-point that splits degenerate levels, so a higher one may be the true one. At a charge of +4 the larger supercell changed the energy by far more than is usual, so the two cells may have relaxed to different structures, and the energies and levels there are less sure. Only the nearest neighbours are listed, so longer bonds may be left out."]}, "run_times": {"this_property": ["Our DFT code, r²SCAN single point, 2 runs (3 atoms): 4 s (196 k-points) and 5 s (700 k-points) on 4 vCPUs (AMD EPYC).", "Our DFT code, r²SCAN single point with band energies, 4 runs (3 atoms): from 3 s (196 k-points, bands at 32 k-points) to 4 s (288 k-points, bands at 4 k-points) on 4 vCPUs (AMD EPYC), summing to 15 s.", "Our DFT code, HSE06 single point with band energies (3 atoms, 196 k-points, bands at 6 k-points): 25 s on 16 vCPUs (AMD EPYC).", "Our DFT code, r²SCAN DFPT Γ-point phonons, permittivity and Born charges with their ground state (3 atoms, 243 k-points, 243-point k-mesh for the density and further k-points of its own for the field's response): 14 s on 4 vCPUs (AMD EPYC).", "pydefect, finite-size charge corrections, 32 runs: 2 to 3 s each on 4 vCPUs, summing to 72 s.", "Its runs, timed or not, include those on the perfect crystal, and any on an element, but not those behind its hull of competing phases."]}}